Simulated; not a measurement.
{"formula": "Cr2SiO4", "space_group": "Fddd", "property": "the elastic constants, and the bulk, shear and Young's moduli", "method": {"name": "small strains, starting from the crystal as relaxed in optB86b-vdW", "program": "VASP 6.6.1", "run_in": "optB86b-vdW", "as_run": ["VASP strained the relaxed crystal, in optB86b-vdW."], "by_quantity": ["bulk modulus: optB86b-vdW, Hill's mean"], "in_general": "The cell is strained slightly along each independent direction, its atoms are relaxed, and the elastic constants are read from the stresses, in the ground state's own method and magnetic order. The moduli are Hill's means for a dense polycrystal at 0 K. They say how a perfect crystal gives at first, and nothing of when it yields or breaks. Our DFT code, VASP or ABINIT gives the forces and stresses, and our own scripts fit the constants to them. Outside our DFT code they also relax the atoms, and they correct VASP's stress for its cutoff."}, "notes": ["VASP strained the relaxed crystal, in optB86b-vdW."], "caution": "Some of these results are doubtful; see the notes after them.", "values": {"bulk_modulus_in_GPa": 117, "shear_modulus_in_GPa": 64, "Young's_modulus_in_GPa": 163}, "structure": {"origin_choice": 2, "cell": {"a": 5.728, "b": 9.569, "c": 11.046}, "sites": [["Cr", "16f", 0.125, 0.4995, 0.125], ["Si", "8a", 0.125, 0.125, 0.125], ["O", "32h", 0.0462, 0.2684, 0.4508]], "relaxed_in": "optB86b-vdW", "starting_structure": "a measured one from the Crystallography Open Database"}, "notes_on_the_results": {"notes": ["Elastic constants in GPa (atoms relaxed under strains of about 1%, x along a and y in the plane of a and b): C₁₁ = 311, C₁₂ = 48.6, C₁₃ = 159, C₂₂ = 99.9, C₂₃ = 61.2, C₃₃ = 349, C₄₄ = 45.8, C₅₅ = 84.8, C₆₆ = 52.5.", "A polycrystal, by Hill's mean: bulk modulus 117 GPa, shear modulus 64.2 GPa, Young's modulus 163 GPa, Poisson's ratio 0.27. The crystal is so anisotropic that the mean is only a rough guide, since Reuss's and Voigt's bounds put the bulk modulus between 90.7 and 144 GPa."]}, "run_times": {"this_calculation": ["The learned potential PET-OMat, finite-difference Hessian to precondition DFT's relaxation, 7 runs (14 atoms): 13 to 15 s each on 4 vCPUs (AMD EPYC), summing to 1.7 min.", "VASP, optB86b-vdW relaxation in a fixed cell for the elastic constants, 7 runs (14 atoms, 135 k-points, spin-polarised): from 6.0 min (3 steps) to 23 min (8 steps) on 16 vCPUs (AMD EPYC), summing to 1.9 h.", "Together these used 31 vCPU-hours."]}}